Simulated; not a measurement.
{"formula": "TiVAg", "space_group": "I4/mmm", "property": "orbital make-up of the electronic states", "method": {"name": "r²SCAN, with Löwdin's projections of the states", "program": "our DFT code", "known_error": "In our tests on 61 crystals, our DFT code and VASP agreed within 0.05 eV on a centre and 1 point on a share nine times in ten, but another choice of orbitals often changes a share by 10 to 60% of itself, and typically moves a centre by 0.1 eV, or by 0.3 for an early metal's d and 0.7 for a metal's p."}, "notes": ["Our DFT code projects the states on free atoms' orbitals, made orthogonal by Löwdin's method, and our own script averages over energy, so counts and shares are approximate.", "A shell's centre is the mean energy of the middle 80% of its filled states, over all its element's atoms, and its marks are the means around their 10% and 90% points. Its count includes its share of the bonds, so a formally empty shell has one too.", "Energies are from the Fermi level, and states are counted down to −12 eV, or −17 for Ti 3d and V 3d. A shell may have gaps between its marks, so its centre is a mean and needn't be a level. Weight in a distant band can pull a mark far out, and the centre too.", "Densities of states are of both spins, and are converged to about 5%, except beside narrow peaks and in dips. Those at the Fermi level are averaged over about 0.1 eV, so beside a steep edge they take in its tail.", "The rest of the states lies in shells that aren't named, such as most elements' outer s, or in no orbital, as between the atoms. Most metals' empty p shells aren't projected on, so their neighbours' counts and shares take in part of that weight."], "values": {"filled_shells": {"Ti 3d": {"electrons_per_atom": 3.0, "centre_eV": -1.33, "lower_mark_eV": -3.6, "upper_mark_eV": -0.3}, "V 3d": {"electrons_per_atom": 4.0, "centre_eV": -1.38, "lower_mark_eV": -2.7, "upper_mark_eV": -0.3}, "Ag 4d": {"electrons_per_atom": 9.8, "centre_eV": -4.98, "lower_mark_eV": -5.8, "upper_mark_eV": -4.0}}, "states_at_the_fermi_level_per_eV_per_atom": 0.83, "mean_states_per_eV_per_atom_in_ranges_from_the_fermi_level": {"−1.5 to 0 eV": 1.1, "−0.3 to 0 eV": 0.92, "0 to 0.3 eV": 0.73, "0 to 1.5 eV": 0.98}, "shares_at_the_fermi_level_percent": {"V 3d": 40, "Ti 3d": 40, "Ag 4d": 1, "the rest": 19}, "states_at_the_fermi_level_per_eV_per_atom_of_its_element": {"Ti 3d": 0.99, "V 3d": 0.99, "Ag 4d": 0.031}}, "structure": {"cell": {"a": 2.969, "c": 22.757}, "sites": [["Ti", "4e", 0, 0, 0.1471], ["V", "4e", 0, 0, 0.2807], ["Ag", "4e", 0, 0, 0.4404]], "relaxed_in": "r²SCAN", "starting_structure": "a calculated one from the Alexandria database"}, "ground_state": {"method": "r²SCAN", "program": "our DFT code", "energy_above_hull_meV_per_atom": 111, "magnetic_order": "none"}, "notes_on_the_results": {"notes": ["Within 1.5 eV of the Fermi level the density of states, per eV and atom and averaged over about 0.1 eV, is highest (1.66) at +1.15 eV. Within 1.5 eV of the Fermi level it is lowest (0.62) at +0.35 eV."]}, "run_times": {"this_property": ["Our DFT code, r²SCAN single point with density of states (6 atoms, 12×12×12 k-mesh, 22×22×22 k-mesh for the density of states): 42 s on 16 vCPUs (Intel Xeon)."]}}